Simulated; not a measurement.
{"formula": "Ni2ScTe3", "space_group": "P2_1/m", "property": "orbital make-up of the electronic states", "method": {"name": "r²SCAN+rVV10, with Löwdin's projections of the states", "program": "our DFT code", "known_error": "In our tests on 61 crystals, our DFT code and VASP agreed within 0.05 eV on a centre and 1 point on a share nine times in ten, but another choice of orbitals often changes a share by 10 to 60% of itself, and typically moves a centre by 0.1 eV, or by 0.3 for an early metal's d and 0.7 for a metal's p."}, "notes": ["Our DFT code projects the states on free atoms' orbitals, made orthogonal by Löwdin's method, and our own script averages over energy, so counts and shares are approximate.", "A shell's centre is the mean energy of the middle 80% of its filled states, over all its element's atoms, and its marks are the means around their 10% and 90% points. Its count includes its share of the bonds, so a formally empty shell has one too.", "Energies are from the Fermi level, and states are counted down to −12 eV, or −17 for Sc 3d, Te 5s and Te 5p. A shell may have gaps between its marks, so its centre is a mean and needn't be a level. Weight in a distant band can pull a mark far out, and the centre too.", "Densities of states are of both spins, and are converged to about 5%, except beside narrow peaks and in dips. Those at the Fermi level are averaged over about 0.1 eV, so beside a steep edge they take in its tail.", "The rest of the states lies in shells that aren't named, such as most elements' outer s, or in no orbital, as between the atoms. Most metals' empty p shells aren't projected on, so their neighbours' counts and shares take in part of that weight.", "The d shell of Sc is wide enough to take in part of the neighbours' states, so its weight in the filled states and at the Fermi level can be too high.", "These states are calculated without spin–orbit coupling, which would split Te 5p.", "The remaining notes are on the crystal's structure and ground state.", "r²SCAN+rVV10 can give a metal moments that are too large, or that the real one lacks, and can choose the wrong order."], "values": {"filled_shells": {"Ni 3d": {"electrons_per_atom": 8.9, "centre_eV": -2.01, "lower_mark_eV": -3.6, "upper_mark_eV": -0.7}, "Sc 3d": {"electrons_per_atom": 1.9, "centre_eV": -2.2, "lower_mark_eV": null, "upper_mark_eV": -0.4}, "Te 5s": {"electrons_per_atom": 1.8, "centre_eV": -11.48, "lower_mark_eV": -12.3, "upper_mark_eV": -7.6}, "Te 5p": {"electrons_per_atom": 4.4, "centre_eV": -3.09, "lower_mark_eV": -5.1, "upper_mark_eV": -0.7}}, "states_at_the_fermi_level_per_eV_per_atom": 0.66, "mean_states_per_eV_per_atom_in_ranges_from_the_fermi_level": {"−1.5 to 0 eV": 1.09, "−0.3 to 0 eV": 0.67, "0 to 0.3 eV": 0.7, "0 to 1.5 eV": 0.34}, "shares_at_the_fermi_level_percent": {"Ni 3d": 50, "Te 5p": 35, "Sc 3d": 10, "Te 5s": 1, "the rest": 3}, "states_at_the_fermi_level_per_eV_per_atom_of_its_element": {"Ni 3d": 0.99, "Sc 3d": 0.4, "Te 5s": 0.012, "Te 5p": 0.47}}, "structure": {"cell": {"a": 7.209, "b": 3.972, "c": 10.261, "beta": 102.54}, "sites": [["Ni", "2e", 0.0402, 0.25, 0.4259], ["Ni", "2e", 0.5827, 0.25, 0.0873], ["Sc", "2e", 0.2067, 0.25, 0.6929], ["Te", "2e", 0.5901, 0.25, 0.8448], ["Te", "2e", 0.7416, 0.25, 0.5214], ["Te", "2e", 0.9481, 0.25, 0.1659]], "relaxed_in": "r²SCAN+rVV10", "starting_structure": "a calculated one from the Alexandria database"}, "ground_state": {"method": "r²SCAN+rVV10", "program": "our DFT code", "energy_above_hull_meV_per_atom": 100, "magnetic_order": "antiferromagnetic"}, "notes_on_the_results": {"notes": ["Part of Sc 3d lies far down, among the s bands, which pull its lower mark down to −7.0 eV, so that isn't given as a value.", "Within 1.5 eV of the Fermi level the density of states, per eV and atom and averaged over about 0.1 eV, is highest (1.71) at −1.40 eV. Within 1.5 eV of the Fermi level it is lowest (0.050) at +1.25 eV."]}, "run_times": {"this_property": ["Our DFT code, r²SCAN+rVV10 single point with density of states, 2 runs (24 atoms, 595-point k-mesh for the density of states, spin-polarised): 3.0 min (108 k-points) and 4.4 min (350 k-points) on 16 vCPUs (AMD EPYC)."]}}